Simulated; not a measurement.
{"formula": "Cu2In2Se3S", "space_group": "C2", "property": "Seebeck coefficient against doping and temperature", "of": {"carriers": "electrons"}, "method": {"name": "Boltzmann equation at a constant relaxation time, on r²SCAN's bands with spin–orbit coupling", "program": "The DFT code and BoltzTraP2 26.3.1", "known_error": "In our tests on six undoped semimetals at 300 K, it had the wrong sign in four, and missed the measured coefficients by 9 to 177 μV/K. In later tests with the DFT code on ScAs and WSi₂, whose bands overlap by over 1 eV, it had the right signs, and missed their small coefficients by up to 7 μV/K. In our tests on 18 doped crystals with gaps under 1 eV in r²SCAN, it missed 76 measured coefficients by 24 μV/K in the median, and nine in ten by under 100."}, "notes": ["BoltzTraP2 interpolated the bands from 402 k-points that symmetry leaves distinct, and misses further points near the edges by about 2 meV.", "The undoped values hang on the gap, and the coefficient above all on the assumption that electrons and holes have the same relaxation time.", "Each mass is that of one parabolic band with as many electrons and the same conductivity or Seebeck coefficient. Those are of the electrons alone, and count the undoped crystal's own among them.", "The values without an axis are for grains of all orientations side by side. In so low a symmetry the axes are the conductivity's principal ones, which are found anew at each doping and temperature.", "While one sign of carrier conducts, the coefficient depends on how the relaxation time changes with energy, and not on its length. The second set of values has scattering in proportion to the density of states, which in doped crystals missed measurements by more, nearly always falling short, and sometimes had the wrong sign.", "Doping only moves the Fermi level in the static crystal's bands, which is crude at 10²¹ per cm³. Phonon drag and polarons are left out, and whether the crystal can be so doped or so heated isn't calculated.", "The remaining notes are on the crystal's structure and ground state.", "r²SCAN puts Cu's and Ag's filled d levels too high, so such a compound's gap is typically 0.6 to 1.1 eV too narrow, and can close."], "caution": "Some of these results are doubtful; see the notes after them.", "structure": {"cell": {"a": 12.878, "b": 5.727, "c": 5.736, "beta": 116.42}, "sites": [["Cu", "4c", 0.118, 0, 0.8516], ["In", "4c", 0.1237, 0.4808, 0.3776], ["Se", "2a", 0, 0.7674, 0], ["Se", "4c", 0.2502, 0.2362, 0.2175], ["S", "2b", 0, 0.215, 0.5]], "relaxed_in": "r²SCAN", "starting_structure": "a calculated one, made by putting other elements into a structure from the Materials Project or the Crystallography Open Database and relaxing it with the learned potential PET-OMat"}, "values": {"net_doping_per_cm3": [1e+18, 1e+19, 1e+20, 1e+21], "seebeck_coefficient_microvolt_per_K": {"300 K": [-130, -51, null, null], "600 K": [-110, -98, null, null], "900 K": [-81, -102, null, null]}, "seebeck_coefficient_with_scattering_by_density_of_states_microvolt_per_K": {"300 K": [-65, -6, null, null], "600 K": [-71, -22, null, null], "900 K": [-54, -36, null, null]}, "seebeck_coefficient_by_axis_microvolt_per_K": {"best conducting": {"300 K": [-131, -52, null, null], "600 K": [-114, -99, null, null], "900 K": [-86, -105, null, null]}, "second": {"300 K": [-130, -51, null, null], "600 K": [-112, -99, null, null], "900 K": [-85, -104, null, null]}, "third": {"300 K": [-129, -51, null, null], "600 K": [-104, -97, null, null], "900 K": [-72, -97, null, null]}}, "conductivity_over_relaxation_time_1e18_per_ohm_m_s": {"300 K": [0.42, 2.4, null, null], "600 K": [0.92, 2.3, null, null], "900 K": [2.1, 2.8, null, null]}, "conductivity_over_relaxation_time_by_axis_1e18_per_ohm_m_s": {"best conducting": {"300 K": [0.43, 2.6, null, null], "600 K": [0.96, 2.4, null, null], "900 K": [2.2, 3.0, null, null]}, "second": {"300 K": [0.42, 2.5, null, null], "600 K": [0.93, 2.3, null, null], "900 K": [2.2, 2.8, null, null]}, "third": {"300 K": [0.4, 2.3, null, null], "600 K": [0.88, 2.2, null, null], "900 K": [2.0, 2.6, null, null]}}, "undoped_seebeck_coefficient_microvolt_per_K": {"300 K": -183, "600 K": -101, "900 K": -77}, "undoped_seebeck_coefficient_with_scattering_by_density_of_states_microvolt_per_K": {"300 K": -170, "600 K": -80, "900 K": -56}, "undoped_seebeck_coefficient_by_axis_microvolt_per_K": {"best conducting": {"300 K": -186, "600 K": -105, "900 K": -82}, "second": {"300 K": -185, "600 K": -104, "900 K": -80}, "third": {"300 K": -177, "600 K": -93, "900 K": -67}}, "undoped_conductivity_over_relaxation_time_1e18_per_ohm_m_s": {"300 K": 0.1, "600 K": 0.83, "900 K": 2.1}, "undoped_conductivity_over_relaxation_time_by_axis_1e18_per_ohm_m_s": {"best conducting": {"300 K": 0.11, "600 K": 0.86, "900 K": 2.2}, "second": {"300 K": 0.11, "600 K": 0.83, "900 K": 2.1}, "third": {"300 K": 0.1, "600 K": 0.79, "900 K": 2.0}}, "undoped_carriers_of_each_sign_per_cm3": {"300 K": 2.1e+17, "600 K": 2.6e+18, "900 K": 8.9e+18}, "fermi_level_above_the_conduction_band_bottom_eV": {"300 K": [0.06, 0.22, null, null], "600 K": [0.09, 0.2, null, null], "900 K": [0.16, 0.21, null, null]}, "conductivity_mass_in_electron_masses": {"300 K": [0.069, 0.12, null, null], "600 K": [0.098, 0.13, null, null], "900 K": [0.14, 0.15, null, null]}, "seebeck_mass_in_electron_masses": {"300 K": [0.051, 0.08, null, null], "600 K": [0.069, 0.085, null, null], "900 K": [0.092, 0.099, null, null]}, "highest_power_factor_over_relaxation_time_1e10_W_per_m_K2_s": {"300 K": 0.71, "600 K": 2.3, "900 K": 4.7}, "doping_at_that_power_factor_per_cm3": {"300 K": 1e+18, "600 K": 2e+19, "900 K": 7e+19}, "seebeck_coefficient_at_that_power_factor_microvolt_per_K": {"300 K": -117, "600 K": -77, "900 K": -75}, "with_a_coefficient_of_at_least_100_microvolt_per_K": {"highest_power_factor_over_relaxation_time_1e10_W_per_m_K2_s": {"600 K": 2.2, "900 K": 4.2}, "doping_at_that_power_factor_per_cm3": {"600 K": 9e+18, "900 K": 2e+19}, "seebeck_coefficient_at_that_power_factor_microvolt_per_K": {"600 K": -100, "900 K": -100}}, "gap_of_these_bands_eV": 0.13}, "ground_state": {"method": "r²SCAN", "program": "dft", "energy_above_hull_meV_per_atom": 2, "magnetic_order": "none"}, "notes_on_the_results": {"notes": ["The undoped crystal's own electrons and holes change the coefficient by 10 μV/K or more up to 10¹⁸ per cm³ at 600 K and up to 10¹⁹ at 900 K, and the second set's often at heavier doping and lower temperature too. Those values hang on the gap, and on giving electrons and holes the same relaxation time. r²SCAN usually makes a gap too narrow. HSE06 gives these bands a gap of 0.85 eV.", "The bands have a gap of 0.13 eV, against a gap of 0.15 eV without spin–orbit coupling. A narrow gap or an overlap can change much with the method, and these results with it.", "Within 0.3 eV of their bottom, the conduction bands have minima at Γ (one valley).", "A null Seebeck coefficient at one doping is where the Fermi level would lie over 0.5 eV beyond the gap, which wasn't calculated.", "The highest power factor is sought among the dopings of 10¹⁷ to 10²¹ per cm³ that give the coefficient the carriers' own sign, and leave the Fermi level within 0.5 eV of the gap. At 600 and 900 K its coefficient is under 100 μV/K in size, so the carriers' own conduction of heat would leave a poor thermoelectric."]}, "run_times": {"this_property": ["r²SCAN+SOC single point with band energies, 4 runs (8 atoms, 96 k-points): from 24 s (bands at 29 k-points) to 68 s (bands at 182 k-points) on 16 vCPUs (AMD EPYC), summing to 3.0 min.", "BoltzTraP2, band interpolation and Boltzmann transport (8 atoms, 12 bands, 402 irreducible k-points): 20 s on 4 vCPUs (AMD EPYC).", "BoltzTraP2, band interpolation and search for valleys (8 atoms, 12 bands, 402 irreducible k-points): 19 s on 4 vCPUs (AMD EPYC).", "Together these used 50 vCPU-minutes."]}}